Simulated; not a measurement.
{"material": "amorphous Al₁O₁.₀₉N₀.₂₇ on SiGe", "family": "amorphous insulators on silicon, germanium and other cubic channels", "design": {"channel": "SiGe", "host": "Al", "guest": null, "share": 0.2, "nitrogen": 0.2}, "what": "one periodic stack of amorphous Al₁O₁.₀₉N₀.₂₇ and SiGe(001), with two interfaces", "formula": "Al64Ge44N20O82Si44", "method": "A stack is periodic, with two abrupt interfaces on SiGe(001), and has no native oxide, interlayer, hydrogen or fixed charge. The insulator has just enough extra anions to take the electrons of the faces' cut bonds. The channel is an unstrained, ordered cell of eight atoms, and not a random alloy. The insulator was melted and quenched between the faces by the learned potential PET-MAD, with every mass set to 25 u, under restraints that keep the channel whole, its back bonds free of anions, the anions apart and the film unpolarised. Then r²SCAN relaxed it for up to about eight steps at one k-point, with the channel's inner planes held, and lined up the two sides by the potentials at their atoms. The insulator's edges are medians over 6 cells of the glass alone, which PET-MAD quenched and r²SCAN relaxed. They are from PBE0 with 1/ε∞ of exact exchange, in one snapshot of PET-MAD's zero-point and 300 K vibrations. The channel's edges are HSE06's at r²SCAN's lattice, with the valence edge raised as spin–orbit coupling raises r²SCAN's. The code is our DFT code, but for the channel's lattice and spin–orbit shift and the glass's ε∞, which are VASP's.", "check_against_measurements": {"summary": "This method failed its check, against internal photoemission from one group on 12 channels and photoemission from seven groups on silicon. Between channels, a change in the insulator's conduction edge over the channel's valence edge was 0.68 eV off (root mean square), where 0.5 was allowed and predicting no change gives 0.70. A change of insulator was 0.69 eV off for electrons, against 0.64, and 0.87 for holes, against 0.92. Without silica, both were about twice as far off as predicting no change. Against internal photoemission, the conduction edges of insulators other than silica lay 0.5 eV too low on silicon, on average, and 0.5 eV too high on germanium. Barriers for holes were 0.7 eV too high on average, and Al₂O₃'s and HfO₂'s on silicon 0.9 to 2.3 eV too high. Nine of the alloy channels weren't compared, SiGe among them. The channel's gap, which the barrier for electrons subtracts, is unchecked, as are the density, the permittivity and the bonds.", "properties": {}}, "caveats": ["The potential feels no long-range field, and it sets where the ions near the interface end up, and so the interface's dipole. Melting eight pairs again in r²SCAN moved their mean barriers by up to 0.7 eV, and the standard errors leave that out.", "A stack has a gap if r²SCAN gives it over 0.3 eV at its one k-point. The others are averaged in, and the mean is unsound if they are the majority.", "By our own rule, a cell is partly crystallised if its cations' strongest Bragg peak is over half a perfect crystal's. Glassy ones have 0.15 to 0.4 of it, and some lie between.", "The hybrid's gaps of these glasses can miss those of real films by about 2 eV either way. Silica's is 9.9 eV against a measured 8.9 (Afanas'ev and Stesmans, 2000)."], "this_stack": {"electron_barrier_ev": 1.63, "hole_barrier_ev": 3.415, "r2scan_gap_at_one_k_point_ev": 0.196}, "mean_of_all_stacks": {"electron_barrier_ev": 2.068, "hole_barrier_ev": 2.974, "percent_with_a_gap": 70.0}, "partly_crystallised": false, "strongest_bragg_peak_of_the_cations": 0.213, "mean_atom_of_the_channel_faces": {"bonds_to_insulator_anions": 1.875, "bonds_to_insulator_cations": 0.188, "bonds_along_the_face": 0.125, "share_with_under_four_bonds": 0.062}, "largest_force_left_ev_angstrom": 0.059, "quench_ps": 13.8, "structure_from_learned_potential": {"lattice_angstrom": [[11.106, 0.0, 0.0], [0.0, 11.106, 0.0], [0.0, 0.0, 31.677]], "sites_fractional": [["Si", 0.0627, 0.0029, 0.4642], ["Ge", 0.225, 0.2414, 0.4415], ["Si", 0.9693, 0.4862, 0.4371], ["Ge", 0.2795, 0.7537, 0.4481], ["Si", 0.4934, 0.9765, 0.4409], ["Ge", 0.7727, 0.2701, 0.4334], ["Si", 0.5411, 0.52, 0.4373], ["Ge", 0.7399, 0.7479, 0.444], ["Si", 0.1147, 0.3797, 0.3951], ["Ge", 0.3852, 0.1296, 0.3999], ["Si", 0.1283, 0.8805, 0.4034], ["Ge", 0.3917, 0.6258, 0.3964], ["Si", 0.632, 0.382, 0.3901], ["Ge", 0.8971, 0.1093, 0.3999], ["Si", 0.6181, 0.8674, 0.3931], ["Ge", 0.873, 0.6326, 0.3941], ["Si", 0.0006, 0.246, 0.3516], ["Ge", 0.2504, 0.0033, 0.3548], ["Si", 0.008, 0.7557, 0.3542], ["Ge", 0.2484, 0.5039, 0.3535], ["Si", 0.5039, 0.2515, 0.3518], ["Ge", 0.7491, 0.0045, 0.3536], ["Si", 0.5021, 0.7482, 0.3489], ["Ge", 0.7526, 0.5075, 0.3481], ["Si", 0.1223, 0.125, 0.3068], ["Ge", 0.3778, 0.375, 0.3068], ["Si", 0.1223, 0.625, 0.3068], ["Ge", 0.3778, 0.875, 0.3068], ["Si", 0.6223, 0.125, 0.3068], ["Ge", 0.8778, 0.375, 0.3068], ["Si", 0.6223, 0.625, 0.3068], ["Ge", 0.8778, 0.875, 0.3068], ["Si", 0.0027, 0.0, 0.263], ["Ge", 0.2472, 0.25, 0.263], ["Si", 0.0027, 0.5, 0.263], ["Ge", 0.2472, 0.75, 0.263], ["Si", 0.5027, 0.0, 0.263], ["Ge", 0.7472, 0.25, 0.263], ["Si", 0.5027, 0.5, 0.263], ["Ge", 0.7472, 0.75, 0.263], ["Si", 0.1223, 0.375, 0.2191], ["Ge", 0.3778, 0.125, 0.2191], ["Si", 0.1223, 0.875, 0.2191], ["Ge", 0.3778, 0.625, 0.2191], ["Si", 0.6223, 0.375, 0.2191], ["Ge", 0.8778, 0.125, 0.2191], ["Si", 0.6223, 0.875, 0.2191], ["Ge", 0.8778, 0.625, 0.2191], ["Si", 0.0027, 0.25, 0.1753], ["Ge", 0.2472, 0.0, 0.1753], ["Si", 0.0027, 0.75, 0.1753], ["Ge", 0.2472, 0.5, 0.1753], ["Si", 0.5027, 0.25, 0.1753], ["Ge", 0.7472, 0.0, 0.1753], ["Si", 0.5027, 0.75, 0.1753], ["Ge", 0.7472, 0.5, 0.1753], ["Si", 0.1223, 0.125, 0.1315], ["Ge", 0.3778, 0.375, 0.1315], ["Si", 0.1223, 0.625, 0.1315], ["Ge", 0.3778, 0.875, 0.1315], ["Si", 0.6223, 0.125, 0.1315], ["Ge", 0.8778, 0.375, 0.1315], ["Si", 0.6223, 0.625, 0.1315], ["Ge", 0.8778, 0.875, 0.1315], ["Si", 0.0016, 0.0072, 0.0845], ["Ge", 0.2386, 0.2542, 0.0884], ["Si", 0.0024, 0.5041, 0.0907], ["Ge", 0.248, 0.7504, 0.0853], ["Si", 0.4956, 0.0099, 0.0858], ["Ge", 0.7435, 0.2473, 0.0845], ["Si", 0.4975, 0.5076, 0.0892], ["Ge", 0.7419, 0.7533, 0.0894], ["Si", 0.1173, 0.3869, 0.0457], ["Ge", 0.3712, 0.1455, 0.0418], ["Si", 0.1274, 0.8813, 0.0421], ["Ge", 0.3788, 0.6228, 0.0406], ["Si", 0.6137, 0.3861, 0.0459], ["Ge", 0.8792, 0.135, 0.0352], ["Si", 0.6119, 0.8719, 0.0458], ["Ge", 0.877, 0.6265, 0.0508], ["Si", 0.9657, 0.318, 0.9986], ["Ge", 0.2563, 0.0089, 0.9944], ["Si", 0.9864, 0.757, 0.0061], ["Ge", 0.2803, 0.4571, 0.0014], ["Si", 0.4594, 0.3134, 0.0014], ["Ge", 0.7644, 0.9577, 0.9988], ["Si", 0.5302, 0.7205, 0.9975], ["Ge", 0.7488, 0.5064, 0.0047], ["Al", 0.5049, 0.8764, 0.5691], ["O", 0.8207, 0.6243, 0.5784], ["Al", 0.7448, 0.7558, 0.9539], ["Al", 0.313, 0.1242, 0.7663], ["O", 0.482, 0.4494, 0.4757], ["N", 0.1899, 0.839, 0.8546], ["O", 0.7972, 0.3342, 0.6984], ["O", 0.0503, 0.0479, 0.8165], ["Al", 0.1579, 0.1957, 0.5254], ["Al", 0.4833, 0.3218, 0.8218], ["Al", 0.9619, 0.0557, 0.8643], ["Al", 0.1386, 0.9275, 0.9128], ["Al", 0.6079, 0.8389, 0.6568], ["Al", 0.1595, 0.6506, 0.9332], ["Al", 0.5525, 0.2598, 0.745], ["O", 0.0923, 0.5482, 0.5589], ["O", 0.7845, 0.2672, 0.7916], ["Al", 0.2684, 0.5998, 0.7491], ["Al", 0.7681, 0.4615, 0.5893], ["Al", 0.5514, 0.7141, 0.7752], ["N", 0.885, 0.5814, 0.6877], ["O", 0.943, 0.9625, 0.4899], ["Al", 0.2461, 0.5689, 0.6493], ["N", 0.5008, 0.2879, 0.9519], ["O", 0.2459, 0.0395, 0.6515], ["O", 0.4232, 0.1895, 0.6273], ["O", 0.2155, 0.2158, 0.8008], ["O", 0.5851, 0.2679, 0.8599], ["Al", 0.7566, 0.9305, 0.8251], ["Al", 0.7259, 0.4117, 0.8007], ["O", 0.1324, 0.0483, 0.9582], ["O", 0.6585, 0.4302, 0.6258], ["Al", 0.2081, 0.4492, 0.5738], ["Al", 0.3874, 0.3245, 0.6604], ["O", 0.4283, 0.0495, 0.713], ["Al", 0.795, 0.845, 0.7335], ["O", 0.4316, 0.6357, 0.7422], ["O", 0.6106, 0.0019, 0.8344], ["Al", 0.0205, 0.917, 0.5392], ["N", 0.7248, 0.7067, 0.7604], ["N", 0.272, 0.1014, 0.5555], ["Al", 0.469, 0.9312, 0.827], ["O", 0.9813, 0.9253, 0.8985], ["Al", 0.7706, 0.5793, 0.7258], ["O", 0.7885, 0.967, 0.7713], ["Al", 0.8945, 0.2983, 0.9181], ["Al", 0.8334, 0.6581, 0.8081], ["Al", 0.1709, 0.418, 0.7053], ["Al", 0.1069, 0.6388, 0.512], ["Al", 0.2691, 0.4325, 0.8942], ["O", 0.8085, 0.0614, 0.8527], ["O", 0.6737, 0.9066, 0.9481], ["O", 0.5197, 0.8749, 0.775], ["Al", 0.0019, 0.69, 0.6844], ["Al", 0.1959, 0.9889, 0.834], ["Al", 0.0617, 0.323, 0.6129], ["O", 0.3755, 0.9176, 0.4679], ["O", 0.7421, 0.3908, 0.5436], ["Al", 0.4026, 0.0397, 0.6558], ["O", 0.7465, 0.5389, 0.8347], ["Al", 0.9691, 0.576, 0.5947], ["Al", 0.1349, 0.7646, 0.5944], ["Al", 0.7926, 0.1265, 0.7649], ["O", 0.0226, 0.3654, 0.7068], ["O", 0.4992, 0.67, 0.8238], ["O", 0.9361, 0.1669, 0.7464], ["N", 0.2805, 0.6204, 0.884], ["O", 0.2217, 0.8074, 0.9372], ["O", 0.0471, 0.6753, 0.8924], ["O", 0.5203, 0.7061, 0.6656], ["Al", 0.0693, 0.1696, 0.7792], ["Al", 0.6511, 0.009, 0.5241], ["Al", 0.924, 0.776, 0.8852], ["N", 0.1719, 0.6048, 0.7006], ["Al", 0.7731, 0.7821, 0.5749], ["N", 0.3669, 0.4185, 0.8409], ["Al", 0.8686, 0.0662, 0.578], ["O", 0.5981, 0.008, 0.4736], ["Al", 0.1553, 0.0664, 0.6009], ["Al", 0.1398, 0.6801, 0.8436], ["Al", 0.6636, 0.1232, 0.8733], ["N", 0.9262, 0.4218, 0.6146], ["O", 0.4996, 0.2744, 0.5417], ["O", 0.0527, 0.7565, 0.5441], ["O", 0.5266, 0.3064, 0.693], ["O", 0.2257, 0.4976, 0.9481], ["O", 0.275, 0.2646, 0.9153], ["O", 0.6564, 0.8613, 0.5473], ["O", 0.0278, 0.5635, 0.4744], ["O", 0.9934, 0.191, 0.8897], ["N", 0.8509, 0.3972, 0.9757], ["O", 0.4378, 0.2171, 0.7797], ["Al", 0.2272, 0.3719, 0.8091], ["O", 0.3914, 0.4915, 0.6671], ["Al", 0.2993, 0.9639, 0.5191], ["O", 0.7422, 0.8197, 0.6293], ["O", 0.1434, 0.4199, 0.8567], ["O", 0.1711, 0.1036, 0.7371], ["O", 0.5806, 0.3838, 0.7815], ["O", 0.8998, 0.4256, 0.8822], ["O", 0.8543, 0.0551, 0.6324], ["O", 0.1524, 0.9343, 0.5022], ["Al", 0.5607, 0.9887, 0.7366], ["O", 0.7491, 0.2253, 0.9121], ["O", 0.3448, 0.4917, 0.5504], ["O", 0.2744, 0.3007, 0.4945], ["O", 0.4976, 0.7061, 0.5774], ["O", 0.474, 0.7849, 0.9562], ["Al", 0.3567, 0.6724, 0.5486], ["N", 0.275, 0.684, 0.6084], ["O", 0.3358, 0.0073, 0.8059], ["N", 0.1164, 0.1472, 0.4706], ["O", 0.5122, 0.033, 0.5528], ["N", 0.8681, 0.8334, 0.9841], ["O", 0.6425, 0.1282, 0.7438], ["O", 0.0163, 0.3363, 0.7943], ["O", 0.6335, 0.5151, 0.7076], ["Al", 0.3726, 0.5872, 0.8365], ["O", 0.9914, 0.5981, 0.8184], ["Al", 0.506, 0.9325, 0.932], ["O", 0.6764, 0.2362, 0.4751], ["Al", 0.3148, 0.7832, 0.8902], ["O", 0.829, 0.4762, 0.7645], ["O", 0.4418, 0.8749, 0.8794], ["O", 0.1287, 0.3139, 0.5615], ["Al", 0.7778, 0.535, 0.89], ["Al", 0.9068, 0.3325, 0.7493], ["Al", 0.6675, 0.268, 0.5279], ["O", 0.1129, 0.9168, 0.594], ["N", 0.2633, 0.6751, 0.4978], ["O", 0.0307, 0.6907, 0.6279], ["O", 0.022, 0.0963, 0.5597], ["O", 0.0344, 0.2784, 0.9548], ["N", 0.1908, 0.4223, 0.6318], ["Al", 0.4248, 0.1565, 0.5701], ["Al", 0.998, 0.4442, 0.8372], ["O", 0.3568, 0.8468, 0.5491], ["O", 0.8798, 0.9015, 0.569], ["O", 0.2661, 0.28, 0.694], ["O", 0.741, 0.1226, 0.5481], ["O", 0.2477, 0.64, 0.8016], ["Al", 0.6608, 0.3835, 0.6762], ["O", 0.0635, 0.6654, 0.9777], ["O", 0.877, 0.3836, 0.4538], ["Al", 0.4107, 0.1647, 0.9295], ["O", 0.2397, 0.4398, 0.7572], ["Al", 0.4028, 0.3807, 0.5141], ["O", 0.0853, 0.1824, 0.6375], ["Al", 0.6206, 0.3247, 0.9152], ["Al", 0.9082, 0.4296, 0.6724], ["Al", 0.4188, 0.7472, 0.6244], ["O", 0.6291, 0.6252, 0.4534], ["Al", 0.8667, 0.9103, 0.6501], ["O", 0.6599, 0.4715, 0.9151], ["Al", 0.1344, 0.1793, 0.9204], ["N", 0.8376, 0.7973, 0.8376], ["N", 0.6595, 0.6434, 0.985], ["Al", 0.4961, 0.5782, 0.6956], ["N", 0.4779, 0.9088, 0.6294], ["O", 0.8132, 0.6799, 0.9121], ["Al", 0.1733, 0.1487, 0.6835], ["N", 0.3834, 0.0221, 0.9595], ["N", 0.9244, 0.8384, 0.6973], ["O", 0.6588, 0.9028, 0.704], ["O", 0.1905, 0.0593, 0.8843], ["O", 0.5382, 0.0807, 0.9065]]}, "structure_after_r2scan": {"lattice_angstrom": [[11.106, 0.0, 0.0], [0.0, 11.106, 0.0], [0.0, 0.0, 31.677]], "sites_fractional": [["Si", 0.072, 0.9942, 0.4628], ["Ge", 0.2291, 0.2365, 0.4402], ["Si", 0.9739, 0.4844, 0.4347], ["Ge", 0.2859, 0.7513, 0.448], ["Si", 0.4974, 0.9731, 0.4392], ["Ge", 0.7717, 0.2758, 0.4341], ["Si", 0.5421, 0.5148, 0.4365], ["Ge", 0.7407, 0.7406, 0.4438], ["Si", 0.1194, 0.3757, 0.3952], ["Ge", 0.3879, 0.1274, 0.4], ["Si", 0.1317, 0.8768, 0.4007], ["Ge", 0.3918, 0.6214, 0.3949], ["Si", 0.6312, 0.3798, 0.3881], ["Ge", 0.8846, 0.1181, 0.3967], ["Si", 0.62, 0.8615, 0.3934], ["Ge", 0.8756, 0.6315, 0.3936], ["Si", 0.0027, 0.2467, 0.3513], ["Ge", 0.2524, 0.0028, 0.3541], ["Si", 0.0073, 0.7549, 0.353], ["Ge", 0.2477, 0.5012, 0.3526], ["Si", 0.5028, 0.2493, 0.3512], ["Ge", 0.7459, 0.9986, 0.3528], ["Si", 0.5021, 0.7476, 0.3487], ["Ge", 0.7531, 0.5083, 0.3481], ["Si", 0.1223, 0.125, 0.3068], ["Ge", 0.3778, 0.375, 0.3068], ["Si", 0.1223, 0.625, 0.3068], ["Ge", 0.3778, 0.875, 0.3068], ["Si", 0.6223, 0.125, 0.3068], ["Ge", 0.8778, 0.375, 0.3068], ["Si", 0.6223, 0.625, 0.3068], ["Ge", 0.8778, 0.875, 0.3068], ["Si", 0.0027, 0.0, 0.263], ["Ge", 0.2472, 0.25, 0.263], ["Si", 0.0027, 0.5, 0.263], ["Ge", 0.2472, 0.75, 0.263], ["Si", 0.5027, 0.0, 0.263], ["Ge", 0.7472, 0.25, 0.263], ["Si", 0.5027, 0.5, 0.263], ["Ge", 0.7472, 0.75, 0.263], ["Si", 0.1223, 0.375, 0.2191], ["Ge", 0.3778, 0.125, 0.2191], ["Si", 0.1223, 0.875, 0.2191], ["Ge", 0.3778, 0.625, 0.2191], ["Si", 0.6223, 0.375, 0.2191], ["Ge", 0.8778, 0.125, 0.2191], ["Si", 0.6223, 0.875, 0.2191], ["Ge", 0.8778, 0.625, 0.2191], ["Si", 0.0027, 0.25, 0.1753], ["Ge", 0.2472, 0.0, 0.1753], ["Si", 0.0027, 0.75, 0.1753], ["Ge", 0.2472, 0.5, 0.1753], ["Si", 0.5027, 0.25, 0.1753], ["Ge", 0.7472, 0.0, 0.1753], ["Si", 0.5027, 0.75, 0.1753], ["Ge", 0.7472, 0.5, 0.1753], ["Si", 0.1223, 0.125, 0.1315], ["Ge", 0.3778, 0.375, 0.1315], ["Si", 0.1223, 0.625, 0.1315], ["Ge", 0.3778, 0.875, 0.1315], ["Si", 0.6223, 0.125, 0.1315], ["Ge", 0.8778, 0.375, 0.1315], ["Si", 0.6223, 0.625, 0.1315], ["Ge", 0.8778, 0.875, 0.1315], ["Si", 0.0027, 0.0034, 0.0841], ["Ge", 0.2383, 0.2522, 0.0883], ["Si", 0.0033, 0.5021, 0.0904], ["Ge", 0.2495, 0.7474, 0.0854], ["Si", 0.497, 0.0059, 0.0855], ["Ge", 0.745, 0.2442, 0.0846], ["Si", 0.4995, 0.5051, 0.0886], ["Ge", 0.7422, 0.7526, 0.089], ["Si", 0.1153, 0.3814, 0.0448], ["Ge", 0.3698, 0.1389, 0.0417], ["Si", 0.1257, 0.8733, 0.0418], ["Ge", 0.377, 0.6175, 0.04], ["Si", 0.6135, 0.3787, 0.0458], ["Ge", 0.8794, 0.1296, 0.035], ["Si", 0.6104, 0.8661, 0.0441], ["Ge", 0.874, 0.6211, 0.0505], ["Si", 0.9646, 0.3085, 0.9978], ["Ge", 0.2562, 0.9985, 0.9944], ["Si", 0.9864, 0.7474, 0.0048], ["Ge", 0.282, 0.4469, 0.0017], ["Si", 0.46, 0.3039, 0.0008], ["Ge", 0.7651, 0.947, 0.9963], ["Si", 0.53, 0.7109, 0.9966], ["Ge", 0.7479, 0.4972, 0.0036], ["Al", 0.5113, 0.8637, 0.5679], ["O", 0.8262, 0.6139, 0.5772], ["Al", 0.7442, 0.7438, 0.9519], ["Al", 0.3138, 0.1101, 0.7678], ["O", 0.4809, 0.4417, 0.4736], ["N", 0.1915, 0.8215, 0.8542], ["O", 0.8034, 0.3193, 0.6969], ["O", 0.0529, 0.0306, 0.8151], ["Al", 0.1611, 0.1847, 0.524], ["Al", 0.4862, 0.3063, 0.8216], ["Al", 0.9655, 0.0392, 0.8635], ["Al", 0.1398, 0.9129, 0.913], ["Al", 0.6147, 0.8239, 0.6559], ["Al", 0.1593, 0.6345, 0.9332], ["Al", 0.5575, 0.2421, 0.7453], ["O", 0.0946, 0.5385, 0.5564], ["O", 0.7885, 0.2532, 0.7914], ["Al", 0.2729, 0.584, 0.7486], ["Al", 0.7721, 0.45, 0.589], ["Al", 0.5554, 0.6981, 0.7744], ["N", 0.8893, 0.5674, 0.6865], ["O", 0.9515, 0.9507, 0.4867], ["Al", 0.2512, 0.5552, 0.6479], ["N", 0.5013, 0.2731, 0.9514], ["O", 0.2549, 0.028, 0.6497], ["O", 0.4324, 0.1769, 0.6261], ["O", 0.2173, 0.2011, 0.801], ["O", 0.5894, 0.2518, 0.8589], ["Al", 0.7593, 0.9132, 0.8251], ["Al", 0.7283, 0.3967, 0.8003], ["O", 0.1319, 0.0341, 0.9573], ["O", 0.6621, 0.4131, 0.6249], ["Al", 0.2096, 0.4386, 0.5716], ["Al", 0.4004, 0.3086, 0.6606], ["O", 0.439, 0.0325, 0.7104], ["Al", 0.8006, 0.829, 0.7339], ["O", 0.4356, 0.6206, 0.7405], ["O", 0.6133, 0.9826, 0.8343], ["Al", 0.0273, 0.908, 0.5373], ["N", 0.7292, 0.6906, 0.7595], ["N", 0.2778, 0.0923, 0.554], ["Al", 0.4712, 0.9134, 0.8264], ["O", 0.9826, 0.9085, 0.8978], ["Al", 0.775, 0.5634, 0.725], ["O", 0.7922, 0.9499, 0.7713], ["Al", 0.8958, 0.2818, 0.917], ["Al", 0.8366, 0.6419, 0.8076], ["Al", 0.1751, 0.4049, 0.7049], ["Al", 0.1126, 0.6308, 0.5104], ["Al", 0.2706, 0.4175, 0.894], ["O", 0.8117, 0.0473, 0.8507], ["O", 0.6733, 0.8933, 0.9452], ["O", 0.5233, 0.8589, 0.7738], ["Al", 0.0066, 0.6762, 0.6838], ["Al", 0.1973, 0.9702, 0.8338], ["Al", 0.0657, 0.3116, 0.6113], ["O", 0.3809, 0.9102, 0.4662], ["O", 0.7467, 0.3819, 0.5427], ["Al", 0.4119, 0.0248, 0.6546], ["O", 0.7484, 0.5239, 0.834], ["Al", 0.9742, 0.5633, 0.5939], ["Al", 0.1395, 0.754, 0.5934], ["Al", 0.797, 0.1099, 0.767], ["O", 0.0274, 0.3501, 0.7056], ["O", 0.5011, 0.654, 0.8226], ["O", 0.9384, 0.1508, 0.7463], ["N", 0.2827, 0.604, 0.8835], ["O", 0.2212, 0.7911, 0.9366], ["O", 0.0483, 0.656, 0.8916], ["O", 0.5266, 0.6908, 0.6638], ["Al", 0.0721, 0.1546, 0.7788], ["Al", 0.6553, 0.9983, 0.523], ["Al", 0.9269, 0.7589, 0.8847], ["N", 0.1775, 0.5887, 0.6995], ["Al", 0.7802, 0.772, 0.5734], ["N", 0.3687, 0.4023, 0.8404], ["Al", 0.8748, 0.0539, 0.5763], ["O", 0.6025, 0.0039, 0.4722], ["Al", 0.1636, 0.0549, 0.5997], ["Al", 0.143, 0.6628, 0.8435], ["Al", 0.6654, 0.1059, 0.873], ["N", 0.9288, 0.4091, 0.6132], ["O", 0.5045, 0.2646, 0.5406], ["O", 0.061, 0.749, 0.5423], ["O", 0.535, 0.2886, 0.6929], ["O", 0.2271, 0.4835, 0.9476], ["O", 0.2744, 0.2493, 0.9147], ["O", 0.6616, 0.8498, 0.5453], ["O", 0.0325, 0.5653, 0.471], ["O", 0.9944, 0.1761, 0.8883], ["N", 0.8516, 0.3897, 0.9747], ["O", 0.4403, 0.201, 0.779], ["Al", 0.2286, 0.3574, 0.8089], ["O", 0.3981, 0.4748, 0.6648], ["Al", 0.3074, 0.9554, 0.5187], ["O", 0.7489, 0.8096, 0.6275], ["O", 0.1451, 0.4052, 0.8561], ["O", 0.1776, 0.0932, 0.7356], ["O", 0.5832, 0.3679, 0.7809], ["O", 0.9001, 0.4086, 0.8808], ["O", 0.8614, 0.0412, 0.6306], ["O", 0.1613, 0.9278, 0.5006], ["Al", 0.5676, 0.9726, 0.7359], ["O", 0.7508, 0.2078, 0.9121], ["O", 0.3472, 0.4813, 0.5487], ["O", 0.2802, 0.29, 0.4931], ["O", 0.503, 0.6939, 0.5757], ["O", 0.4736, 0.771, 0.9547], ["Al", 0.3615, 0.6613, 0.5475], ["N", 0.2804, 0.6725, 0.6069], ["O", 0.3373, 0.9902, 0.8054], ["N", 0.1202, 0.1398, 0.4681], ["O", 0.5164, 0.0219, 0.5513], ["N", 0.8677, 0.822, 0.982], ["O", 0.648, 0.1115, 0.7446], ["O", 0.0208, 0.3215, 0.7931], ["O", 0.6382, 0.5003, 0.7059], ["Al", 0.3754, 0.5709, 0.8364], ["O", 0.9937, 0.5812, 0.8169], ["Al", 0.505, 0.9187, 0.9308], ["O", 0.6772, 0.2346, 0.4748], ["Al", 0.3159, 0.7666, 0.8903], ["O", 0.8312, 0.4593, 0.7633], ["O", 0.4421, 0.8583, 0.8784], ["O", 0.1297, 0.3035, 0.5591], ["Al", 0.7792, 0.5188, 0.8895], ["Al", 0.9098, 0.3163, 0.7485], ["Al", 0.6721, 0.2583, 0.5283], ["O", 0.1195, 0.9066, 0.5925], ["N", 0.2702, 0.6652, 0.4961], ["O", 0.035, 0.6794, 0.6266], ["O", 0.0275, 0.0834, 0.5569], ["O", 0.0318, 0.2644, 0.954], ["N", 0.1885, 0.4157, 0.6287], ["Al", 0.4306, 0.1463, 0.5693], ["Al", 0.0001, 0.4282, 0.8365], ["O", 0.3643, 0.8357, 0.547], ["O", 0.8843, 0.892, 0.5652], ["O", 0.2715, 0.2701, 0.6907], ["O", 0.7465, 0.1122, 0.5466], ["O", 0.2499, 0.6221, 0.8011], ["Al", 0.6668, 0.3679, 0.6755], ["O", 0.0617, 0.6532, 0.9769], ["O", 0.8781, 0.3858, 0.4525], ["Al", 0.4107, 0.1504, 0.9293], ["O", 0.2442, 0.4234, 0.7565], ["Al", 0.4076, 0.3708, 0.5131], ["O", 0.0937, 0.1701, 0.6352], ["Al", 0.6223, 0.3075, 0.915], ["Al", 0.914, 0.4153, 0.6714], ["Al", 0.4251, 0.734, 0.623], ["O", 0.6339, 0.6151, 0.4533], ["Al", 0.8693, 0.8995, 0.6512], ["O", 0.6607, 0.4545, 0.9138], ["Al", 0.1337, 0.1644, 0.9198], ["N", 0.8426, 0.7813, 0.8366], ["N", 0.6584, 0.6328, 0.9833], ["Al", 0.5008, 0.5633, 0.6941], ["N", 0.4861, 0.8945, 0.6276], ["O", 0.8145, 0.6638, 0.9112], ["Al", 0.1816, 0.1375, 0.6819], ["N", 0.381, 0.0072, 0.9579], ["N", 0.9284, 0.8234, 0.6969], ["O", 0.6669, 0.8881, 0.7028], ["O", 0.1874, 0.0439, 0.8832], ["O", 0.5365, 0.0669, 0.905]]}, "definitions": "The barrier for holes is the channel's valence edge less the insulator's, and that for electrons is the insulator's conduction edge less the channel's. By our own rule, the glass's valence edge passes over one filled level for every 20 anions, which in oxides usually puts it 0.2 to 0.7 eV under the highest, and with nitrogen can put it further. Its conduction edge passes over up to as many empty levels that are spread over fewer than ten atoms.", "run_times": ["r²SCAN and HSE06 on the channel's crystal in our DFT code (8 atoms): 40 s on 16 vCPUs (AMD EPYC).", "melt, quench and vibrations of the glass with PET-MAD, 6 runs (130 atoms): 1,934 to 3,005 s each on 4 vCPUs (AMD EPYC).", "r²SCAN relaxation of the glass in our DFT code, 6 runs (130 atoms): 76 to 394 s each on 16 vCPUs (AMD EPYC, Intel Xeon).", "levels of the glass in our DFT code, once with HSE06 and twice with dielectric-dependent PBE0, 6 runs (130 atoms): 138 to 437 s each on 16 vCPUs (AMD EPYC, Intel Xeon).", "melt and quench of the insulator on the channel with PET-MAD, 10 runs (254 atoms): 890 to 4,679 s each on 16 vCPUs (AMD EPYC, Intel Xeon).", "r²SCAN relaxation of the stack in our DFT code, 10 runs (254 atoms): 188 to 488 s each on 16 vCPUs (Intel Xeon)."]}